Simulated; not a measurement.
{"reaction": "ZrCp2Me2 + HF → ZrCpMe2F + CpH", "what": "Exchange of Cp in bis(cyclopentadienyl)dimethylzirconium with HF, in the gas", "ligands": {"Cp": "cyclopentadienyl", "Me": "methyl"}, "about": "Each species is calculated as one uncharged molecule in vacuum, in its lowest form found, whatever its form in a real solid, liquid or vapour. Molecules are chosen to fill series, and some have never been made.", "series": ["Exchange of Cp in MCp2Me2 with HF, in the gas", "Exchange of Cp in ZrCp2Me2 with a co-reactant, in the gas"], "method": {"program": "The DFT code, in Gaussian basis sets, with all electrons and scalar relativity (X2C).", "structures": "Shapes, conformers and spins were searched with the learned potential OrbMol-v2. The lowest few of each spin were then relaxed in PBE0-D3(BJ), which also gave the harmonic vibrations. That used x2c-TZVPPall on C and H, and the energies' basis on other atoms.", "energies": "Single points on those structures, each with a search for lower electronic states, in x2c-TZVPPall (quadruple zeta from K on) with added diffuse functions, and with no counterpoise correction. Open shells are unrestricted, and so is a singlet where that lowers it. Each species has the spin that is lowest in ωB97M-V, which is the main method. ωB97M(2) is a double hybrid.", "CCSD(T)": "On restricted Hartree–Fock orbitals, in x2c-TZVPPall, plus MP2's change on going to x2c-QZVPPall with added diffuse functions. Hf to Hg instead have cc-pwCVTZ-PP and cc-pwCVQZ-PP, with core potentials. The valence is correlated, with any shells just under it, and the rest is frozen. It isn't extrapolated to a complete basis.", "thermal_terms": "An ideal gas at 1 bar, of rigid rotors with PBE0-D3(BJ)'s unscaled harmonic vibrations. The entropy of modes under about 100 cm⁻¹ is damped by Grimme's formula. Only one conformer counts, so entropies and free energies of floppy molecules are rough. All the methods share these terms, and the spin–orbit shift.", "charges_and_bond_orders": "Intrinsic charges and spin populations come from the DFT code's own form of intrinsic atomic orbitals, and bond orders are Wiberg–Mayer indices in similar orbitals.", "spin_orbit_coupling": "Its shift is that of self-consistent two-component PBE0, in a triple-zeta basis with spin–orbit core potentials on heavy atoms. A light degenerate radical has its first-order lowering instead, and a free F, Cl or Br atom has its hydride's shift plus that lowering (an atom's from the DFT code's built-in PBE atom)."}, "check_against_measurements": "This reaction counts as unchecked, as the check had too few cases like it. On 30 measured exchange enthalpies (nearly all the mean, per ligand, of replacing all of a centre's halides, methyls or hydrides with HF or water), ωB97M-V is off by a mean of 5 kJ/mol (11%), and passes the marks that were set beforehand.", "check_of_the_search": "Of 139 random reactions that were searched again, with 2.5 times the effort and other random starts, 0 of 263 species and 2 of 32 saddles came out over 4 kJ/mol lower. The largest fall in a barrier was 41 kJ/mol (13%). The reaction enthalpies moved by a mean of 0.1 kJ/mol (0.04%). That leaves out 1 whose repeat hadn't ended.", "products_less_reactants": {"enthalpy_at_298_K_kJ_per_mol": {"ωB97M-V": -9.4, "PBE0-D3(BJ)": -8.1, "r²SCAN-D4": -21.2, "ωB97M(2)": 0.8, "CCSD(T)": 1.9}, "agreement": "The 5 values leave its sign open, as at least one is within 4 kJ/mol of zero. They span 23 kJ/mol, or 246% of ωB97M-V's.", "its_parts_kJ_per_mol": {"ωB97M-V electronic energy": -5.9, "spin–orbit shift": 0.0, "PBE0-D3(BJ) zero-point energy": -2.0, "heating to 298 K": -1.5}, "PBE0-D3(BJ)_entropy_at_298_K_J_per_mol_K": 61, "ωB97M-V_Gibbs_energy_at_1_bar_kJ_per_mol": {"298 K": -28, "500 K": -39, "700 K": -50}, "D3(BJ)_dispersion's_part_of_PBE0's_value_kJ_per_mol": 21.5}, "barrier": {"path": "One step, in the reactant's spin, in which one molecule of the co-reactant binds to the centre, and passes a hydrogen to the leaving ligand's donor atom. No other mechanism was searched, and one may be faster. Any complex of the two reactants isn't calculated here. Where a Lewis acid meets a base such as NH3 or H2O, the barrier from their complex can be higher by 100 kJ/mol or more.", "search": "It's the lowest found in 24 tries with the learned potential OrbMol-v2, refined in PBE0-D3(BJ). Only the potential's own saddle, which lies close by, was followed downhill to both sides.", "check_against_measurements": "This kind of step is unchecked, as the check had no such case. A check on 9 measured activation energies (of β-hydride elimination from alkyls of B, Al and Ga, and of the decay of SiH4, Si2H6 and GeH4) missed its marks, as only 5 gave a saddle in PBE0. With ωB97M-V added for such saddles, 9 of the same cases give one, and ωB97M-V is off by a mean of 10 kJ/mol (6.3%), and most on Si2H6, whose saddle lies under its products. Its changes between like molecules are 83% off, and too few are clear for a verdict.", "from_the_separate_reactants_to_the_saddle_without_tunnelling": {"enthalpy_at_298_K_kJ_per_mol": {"ωB97M-V": 66.9, "PBE0-D3(BJ)": 62.0, "r²SCAN-D4": 44.0, "ωB97M(2)": 77.3, "CCSD(T)": 79.8}, "agreement": "The 5 values agree on its sign. They span 36 kJ/mol, or 54% of ωB97M-V's.", "its_parts_kJ_per_mol": {"ωB97M-V electronic energy": 79.3, "spin–orbit shift": 0.0, "PBE0-D3(BJ) zero-point energy": -8.6, "heating to 298 K": -3.7}, "PBE0-D3(BJ)_entropy_at_298_K_J_per_mol_K": -130, "ωB97M-V_Gibbs_energy_at_1_bar_kJ_per_mol": {"298 K": 106, "500 K": 133, "700 K": 161}, "D3(BJ)_dispersion's_part_of_PBE0's_value_kJ_per_mol": -4.9}, "saddle_in_PBE0-D3(BJ)": {"imaginary_wavenumber_cm⁻¹": 671, "breaking": [{"bond": "F–H", "length_Å": 1.138, "order": 0.4}, {"bond": "Zr–C", "length_Å": 3.674, "order": 0.03}], "forming": [{"bond": "C–H", "length_Å": 1.427, "order": 0.32}, {"bond": "Zr–F", "length_Å": 2.167, "order": 0.35}], "moving_hydrogen's_intrinsic_charge_e": 0.39, "centre's_intrinsic_charge_e": 1.49, "atoms_Å": "Zr 0.000 0.000 0.000; C -0.912 -1.121 -2.056; C 0.482 -1.025 -2.235; C 0.812 0.344 -2.330; C -0.380 1.090 -2.216; C -1.445 0.184 -2.047; H -1.473 -2.032 -1.919; H 1.174 -1.850 -2.278; H 1.803 0.751 -2.461; H -0.459 2.167 -2.214; H -2.481 0.444 -1.897; C 1.318 2.993 1.675; C 1.309 1.923 2.625; C 1.841 0.797 2.023; C 2.254 1.158 0.697; C 1.973 2.508 0.506; H 1.128 4.034 1.899; H 0.886 1.973 3.618; H 1.984 -0.166 2.487; H 2.811 0.526 0.017; H 2.166 3.080 -0.391; C 1.118 -1.884 0.569; H 1.033 -2.029 1.651; H 2.184 -1.893 0.320; H 0.668 -2.762 0.093; C -1.833 -0.819 0.966; H -2.031 -1.869 0.739; H -2.736 -0.240 0.757; H -1.629 -0.739 2.043; F -0.774 1.890 0.724; H 0.074 2.495 1.182"}}, "rates": {"method": "Transition-state theory for this one path, with no tunnelling or recrossing, for a free precursor molecule in 100 Pa of the co-reactant. It's capped where the step or its reverse would outrun the collisions of hard spheres 5 Å across. Where the two bind by over about 90 kJ/mol, most of the precursor can be held as their complex, and reacts more slowly than this. It's the forward rate alone, in the high-pressure limit, so a small molecule at a reactor's pressure can be far slower, and a surface far faster. The rates aren't checked against measurements, and an error of 10 kJ/mol changes one 8-fold at 300 °C. The methods share their entropies, whose error can be tenfold too, and isn't in the spread.", "200 °C": {"log10_of_the_rate_per_s": {"ωB97M-V": -4.3, "PBE0-D3(BJ)": -3.8, "r²SCAN-D4": -1.8, "ωB97M(2)": -5.5, "CCSD(T)": -5.7}, "spread_across_methods_in_powers_of_ten": 4.0, "in_ωB97M-V": {"set_by": "the saddle", "ΔH_kJ_per_mol": 67, "log10_of_the_prefactor_of_exp(−ΔH/RT)_per_s": 3.1}}, "300 °C": {"log10_of_the_rate_per_s": {"ωB97M-V": -3.0, "PBE0-D3(BJ)": -2.5, "r²SCAN-D4": -0.9, "ωB97M(2)": -3.9, "CCSD(T)": -4.2}, "spread_across_methods_in_powers_of_ten": 3.3, "in_ωB97M-V": {"set_by": "the saddle", "ΔH_kJ_per_mol": 67, "log10_of_the_prefactor_of_exp(−ΔH/RT)_per_s": 3.1}}, "400 °C": {"log10_of_the_rate_per_s": {"ωB97M-V": -2.1, "PBE0-D3(BJ)": -1.7, "r²SCAN-D4": -0.3, "ωB97M(2)": -2.9, "CCSD(T)": -3.1}, "spread_across_methods_in_powers_of_ten": 2.8, "in_ωB97M-V": {"set_by": "the saddle", "ΔH_kJ_per_mol": 68, "log10_of_the_prefactor_of_exp(−ΔH/RT)_per_s": 3.2}}}, "species": [{"species": "ZrCp2Me2", "name": "bis(cyclopentadienyl)dimethylzirconium", "formula": "C12H16Zr", "spin": "singlet", "starts_relaxed": {"by the learned potential": 32, "by DFT, until clearly higher": 1}, "in_PBE0-D3(BJ)": {"bonds_to_the_centre": [{"ligand": "Cp", "count": 2, "binds": "by 5 of its 5 possible donor atoms", "distances_Å": {"Zr–C": [2.502, 2.507, 2.535, 2.536, 2.544]}, "sum_of_those_bonds'_orders": 1.2, "ligand's_intrinsic_charge_e": -0.27}, {"ligand": "Me", "count": 2, "distances_Å": {"Zr–C": 2.268}, "bond_order": 0.82, "relaxed_force_constant_N_per_m": 161, "ligand's_intrinsic_charge_e": -0.38}], "angles_degrees": {"C–Zr–C": [100], "C–Zr–Cp": [105], "Cp–Zr–Cp": [133]}, "centre's_charge_e": {"intrinsic": 1.31, "Bader": 2.1}, "dipole_moment_D": 1.8, "highest_filled_level_eV": -6.81, "orbital_gap_eV": 5.77, "zero_point_energy_kJ_per_mol": 627.3, "entropy_at_298_K_J_per_mol_K": 487, "strongest_harmonic_infrared_bands_[cm⁻¹,km/mol]": [[471, 35], [497, 39], [819, 344], [1044, 47], [3098, 80]], "atoms_Å": "Zr 0.000 0.000 0.000; C -1.224 -0.955 -2.015; C 0.061 -0.595 -2.464; C 0.178 0.805 -2.368; C -1.043 1.310 -1.860; C -1.910 0.219 -1.652; H -1.606 -1.961 -1.935; H 0.828 -1.275 -2.800; H 1.040 1.391 -2.644; H -1.277 2.348 -1.682; H -2.913 0.271 -1.261; C 0.789 2.283 0.673; C 0.276 1.710 1.851; C 1.105 0.627 2.204; C 2.138 0.534 1.253; C 1.941 1.551 0.298; H 0.384 3.136 0.152; H -0.610 2.027 2.379; H 0.955 -0.036 3.043; H 2.927 -0.201 1.244; H 2.570 1.749 -0.556; C 1.049 -2.010 0.072; H 1.237 -2.284 1.116; H 2.010 -2.048 -0.450; H 0.410 -2.781 -0.369; C -1.815 -0.471 1.278; H -2.351 -1.322 0.846; H -2.535 0.347 1.379; H -1.498 -0.750 2.288"}}, {"species": "HF", "name": "hydrogen fluoride", "formula": "HF", "smiles": "F", "spin": "singlet"}, {"species": "ZrCpMe2F", "name": "(cyclopentadienyl)fluorodimethylzirconium", "formula": "C7H11FZr", "spin": "singlet", "starts_relaxed": {"by the learned potential": 24, "by DFT, until clearly higher": 1}, "in_PBE0-D3(BJ)": {"bonds_to_the_centre": [{"ligand": "Cp", "count": 1, "binds": "by 5 of its 5 possible donor atoms", "distances_Å": {"Zr–C": [2.489, 2.49, 2.53, 2.531, 2.559]}, "sum_of_those_bonds'_orders": 1.18, "ligand's_intrinsic_charge_e": -0.29}, {"ligand": "Me", "count": 2, "distances_Å": {"Zr–C": 2.23}, "bond_order": 0.85, "relaxed_force_constant_N_per_m": 176, "ligand's_intrinsic_charge_e": -0.38}, {"ligand": "F", "count": 1, "distances_Å": {"Zr–F": 1.916}, "bond_order": 0.83, "relaxed_force_constant_N_per_m": 356, "ligand's_intrinsic_charge_e": -0.5}], "angles_degrees": {"C–Zr–C": [104], "C–Zr–Cp": [109], "C–Zr–F": [107], "Cp–Zr–F": [120]}, "centre's_charge_e": {"intrinsic": 1.56, "Bader": 2.31}, "dipole_moment_D": 2.03, "highest_filled_level_eV": -7.3, "orbital_gap_eV": 6.19, "zero_point_energy_kJ_per_mol": 406.4, "entropy_at_298_K_J_per_mol_K": 448, "strongest_harmonic_infrared_bands_[cm⁻¹,km/mol]": [[490, 144], [641, 125], [825, 170], [1044, 30], [1163, 36]], "atoms_Å": "Zr 0.000 0.000 0.000; C -2.140 -0.195 1.336; C -2.462 0.369 0.081; C -1.868 1.646 0.013; C -1.180 1.873 1.226; C -1.355 0.738 2.041; H -2.436 -1.170 1.690; H -3.040 -0.103 -0.699; H -1.914 2.321 -0.828; H -0.614 2.755 1.481; H -0.926 0.590 3.021; C 1.797 1.190 0.571; H 2.659 0.659 0.142; H 1.951 1.250 1.653; H 1.814 2.210 0.177; C 0.380 -2.012 0.883; H 0.496 -1.993 1.971; H -0.377 -2.764 0.644; H 1.331 -2.356 0.452; F 0.068 -0.214 -1.903"}}, {"species": "CpH", "name": "cyclopentadiene", "formula": "C5H6", "smiles": "C1=CCC=C1", "spin": "singlet"}], "run_times": ["search over shapes, conformers and spins, with the learned potential OrbMol-v2, 4 runs (2 to 29 atoms): 10 to 319 s each on 4 vCPUs (AMD EPYC, Intel Xeon).", "PBE0-D3(BJ) relaxations and vibrations, in the DFT code (29 atoms): 222 s on 16 vCPUs (AMD EPYC).", "single points in four functionals, with PBE0's charges and bond orders, in the DFT code, 2 runs (29 to 31 atoms): 196 to 259 s each on 16 vCPUs (AMD EPYC).", "PBE0-D3(BJ) relaxations and vibrations, in the DFT code, 2 runs (2 to 11 atoms): 4 to 23 s each on 4 vCPUs (AMD EPYC).", "single points in four functionals, with PBE0's charges and bond orders, in the DFT code, 2 runs (2 to 11 atoms): 9 to 40 s each on 4 vCPUs (AMD EPYC).", "PBE0-D3(BJ) relaxations and vibrations, in the DFT code (20 atoms): 272 s on 8 vCPUs (AMD EPYC).", "single points in four functionals, with PBE0's charges and bond orders, in the DFT code (20 atoms): 163 s on 8 vCPUs (AMD EPYC).", "PBE0 single points without and with spin–orbit coupling, in the DFT code, 2 runs (20 to 29 atoms): 21 to 42 s each on 8 vCPUs (AMD EPYC).", "CCSD(T) in a triple-zeta basis, and MP2 in a quadruple-zeta one, in the DFT code (29 atoms): 64 s on one H200.", "PBE0 single points without and with spin–orbit coupling, in the DFT code, 2 runs (2 to 11 atoms): 3 to 6 s each on 4 vCPUs (AMD EPYC).", "CCSD(T) in a triple-zeta basis, and MP2 in a quadruple-zeta one, in the DFT code (2 atoms): 3 s on 4 vCPUs (AMD EPYC).", "CCSD(T) in a triple-zeta basis, and MP2 in a quadruple-zeta one, in the DFT code (20 atoms): 459 s on 32 vCPUs (AMD EPYC).", "CCSD(T) in a triple-zeta basis, and MP2 in a quadruple-zeta one, in the DFT code (11 atoms): 24 s on 8 vCPUs (AMD EPYC).", "search for the saddle point, with the learned potential OrbMol-v2 (31 atoms): 1,458 s on 4 vCPUs (AMD EPYC).", "PBE0-D3(BJ) saddle search and vibrations, in the DFT code (31 atoms): 256 s on 16 vCPUs (AMD EPYC).", "PBE0 single points without and with spin–orbit coupling, in the DFT code (31 atoms): 39 s on 16 vCPUs (AMD EPYC).", "CCSD(T) in a triple-zeta basis, and MP2 in a quadruple-zeta one, in the DFT code (31 atoms): 102 s on one H100."]}